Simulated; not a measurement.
{"material": "amorphous Ca₀.₇Y₀.₃O₀.₈₄N₀.₂₁ on GaN", "family": "amorphous insulators on GaN and silicon carbide", "design": {"channel": "GaN", "host": "Ca", "guest": "Y", "share": 0.3, "nitrogen": 0.2}, "what": "one cell of amorphous Ca₀.₇Y₀.₃O₀.₈₄N₀.₂₁", "formula": "Ca37Y16N12O43", "method": "Quenched from the melt with the learned potential PET-MAD, which also gave the vibrations, and relaxed with its cell in r²SCAN (our DFT code). The gap with vibrations is from one snapshot, so its difference from the gap at rest is noisy. A gap is at Γ. It passes over one filled level for every 20 anions, and up to as many empty ones that are spread over fewer than ten atoms. The optical permittivity is from r²SCAN in VASP.", "check_against_measurements": {"summary": "Barriers for holes were compared with 18 photoemission values from three groups, mostly of simple oxides on GaN. A change of insulator within one group's values was 0.63 eV off, against 1.03 eV for predicting no change, but among the metal oxides alone it was hardly better than predicting no change. Barriers for electrons failed the same check (1.6 eV off, no better than no change), and oxynitrides, the interface's own dipole and the other properties are unchecked.", "properties": {"barrier for holes": {"bar": "missed, with an error in a change of 0.63 eV, where 0.5 was allowed and predicting no change gives 1.03", "least_change_taken_as_resolved": "0.65 eV"}}, "failed": {"barrier for electrons": "an error in a change of 1.63 eV, against a bar of 0.50 and 1.60 for predicting no change"}}, "known_limit": "Against 12 measured cases on GaN and SiC, ten of this method's conduction edges were within about 0.8 eV, as often high as low. MgO's was about 3 eV too low, and that of an oxide of Al and Ti 1.5 eV too high. So a change in the barrier for electrons between insulators was no better than predicting none.", "caveats": ["By our own rule, a cell is partly crystallised if its cations' strongest Bragg peak is over half a perfect crystal's. Glassy ones have 0.15 to 0.4 of it, and some lie between.", "The hybrid's gaps of these glasses can miss those of real films by about 2 eV either way. Silica's is 9.9 eV against a measured 8.9 (Afanas'ev and Stesmans, 2000), and MgO's barriers on GaN are 2.3 eV for holes and 0.1 for electrons, against a measured 1.2 and 2.8 (Supardan and colleagues, 2019)."], "quench_ps": 14.1, "partly_crystallised": true, "gap_ev": {"r2scan": 1.531, "hse06": 2.2, "dielectric_dependent_pbe0": 2.787, "dielectric_dependent_pbe0_with_vibrations": 2.787}, "cations": {"Ca": {"anions_around": 5.595, "median_bond_angstrom": 2.41}, "Y": {"anions_around": 5.5, "median_bond_angstrom": 2.313}}, "largest_force_left_ev_angstrom": 0.509, "structure_from_learned_potential": {"lattice_angstrom": [[12.053, 0.0, 0.0], [0.0, 12.053, 0.0], [0.0, 0.0, 12.053]], "sites_fractional": [["Ca", 0.6116, 0.5897, 0.8762], ["O", 0.2402, 0.78, 0.9559], ["N", 0.5963, 0.4202, 0.9743], ["Ca", 0.0533, 0.9151, 0.3834], ["Ca", 0.4245, 0.8143, 0.0073], ["Ca", 0.2153, 0.1785, 0.9114], ["O", 0.1409, 0.7422, 0.4319], ["Ca", 0.2126, 0.8674, 0.1622], ["Ca", 0.7644, 0.4543, 0.0635], ["Y", 0.5252, 0.2783, 0.3542], ["Ca", 0.515, 0.5607, 0.4113], ["N", 0.8675, 0.3741, 0.9166], ["Y", 0.9711, 0.7166, 0.0875], ["Ca", 0.7025, 0.7328, 0.1095], ["Ca", 0.5848, 0.2528, 0.0749], ["Ca", 0.754, 0.4606, 0.3294], ["Ca", 0.4812, 0.7828, 0.2814], ["Y", 0.2477, 0.6223, 0.3277], ["Ca", 0.581, 0.7802, 0.6497], ["O", 0.1413, 0.336, 0.1401], ["Y", 0.7701, 0.0582, 0.984], ["O", 0.0285, 0.8856, 0.1476], ["O", 0.9134, 0.0398, 0.3526], ["Ca", 0.2425, 0.1179, 0.633], ["O", 0.2111, 0.0366, 0.0565], ["O", 0.5529, 0.6928, 0.0103], ["Ca", 0.9593, 0.4381, 0.5509], ["O", 0.8484, 0.1184, 0.5998], ["O", 0.0592, 0.2806, 0.6292], ["N", 0.6406, 0.1427, 0.4179], ["N", 0.6144, 0.621, 0.2632], ["O", 0.4185, 0.9791, 0.9076], ["Y", 0.5189, 0.0795, 0.5528], ["O", 0.1416, 0.2242, 0.3696], ["Ca", 0.7273, 0.0688, 0.7344], ["O", 0.6361, 0.1528, 0.911], ["Y", 0.8246, 0.7946, 0.8664], ["N", 0.3819, 0.2024, 0.4816], ["O", 0.9837, 0.5967, 0.6645], ["Ca", 0.0655, 0.764, 0.6049], ["O", 0.8056, 0.3887, 0.6731], ["Y", 0.3824, 0.0646, 0.0713], ["N", 0.822, 0.8797, 0.0248], ["Ca", 0.5889, 0.0287, 0.2524], ["Ca", 0.0418, 0.9706, 0.9633], ["Y", 0.2879, 0.1199, 0.3434], ["N", 0.7417, 0.0849, 0.1553], ["Y", 0.3182, 0.3385, 0.1473], ["O", 0.3455, 0.6965, 0.1887], ["Ca", 0.4449, 0.3389, 0.6285], ["O", 0.3729, 0.9707, 0.621], ["O", 0.255, 0.9396, 0.3423], ["Ca", 0.2832, 0.9075, 0.7988], ["O", 0.8155, 0.6383, 0.9778], ["O", 0.1619, 0.0461, 0.7941], ["Ca", 0.7917, 0.199, 0.2876], ["N", 0.4174, 0.1861, 0.2223], ["Y", 0.0358, 0.3567, 0.2889], ["O", 0.6907, 0.8865, 0.3086], ["O", 0.8541, 0.5687, 0.4523], ["N", 0.8997, 0.0882, 0.8509], ["O", 0.8892, 0.3128, 0.4132], ["Ca", 0.6897, 0.3213, 0.8345], ["O", 0.3897, 0.234, 0.99], ["O", 0.0978, 0.3145, 0.8762], ["O", 0.9132, 0.4336, 0.1796], ["Y", 0.945, 0.2571, 0.7891], ["O", 0.6485, 0.943, 0.6193], ["Ca", 0.2529, 0.3655, 0.4415], ["Ca", 0.9973, 0.1625, 0.4852], ["Ca", 0.2289, 0.6184, 0.0546], ["Ca", 0.4963, 0.5517, 0.1252], ["N", 0.5951, 0.2027, 0.6703], ["O", 0.8668, 0.7273, 0.2286], ["Ca", 0.6571, 0.5102, 0.6255], ["Ca", 0.0009, 0.9971, 0.7086], ["O", 0.057, 0.5791, 0.9595], ["Ca", 0.7386, 0.7201, 0.3656], ["O", 0.7317, 0.6776, 0.746], ["Ca", 0.7751, 0.9793, 0.4745], ["O", 0.1201, 0.9774, 0.5487], ["O", 0.3844, 0.7051, 0.4477], ["O", 0.3414, 0.4766, 0.0376], ["Ca", 0.1865, 0.373, 0.7226], ["Y", 0.0238, 0.4071, 0.0155], ["O", 0.3268, 0.252, 0.7565], ["Ca", 0.3532, 0.6099, 0.6341], ["O", 0.4557, 0.9221, 0.1588], ["N", 0.989, 0.8241, 0.8009], ["Y", 0.8348, 0.6823, 0.5908], ["O", 0.6592, 0.3327, 0.2304], ["O", 0.611, 0.4034, 0.4746], ["Y", 0.7311, 0.2587, 0.5488], ["O", 0.2398, 0.7573, 0.6759], ["Ca", 0.1253, 0.6992, 0.8306], ["O", 0.1138, 0.6609, 0.1972], ["Y", 0.2802, 0.8567, 0.5075], ["O", 0.111, 0.4881, 0.3825], ["Ca", 0.4238, 0.4028, 0.8917], ["Ca", 0.9936, 0.6433, 0.3486], ["Ca", 0.4729, 0.1382, 0.8267], ["N", 0.4985, 0.5207, 0.7266], ["O", 0.2877, 0.4521, 0.5929], ["O", 0.3667, 0.452, 0.3052], ["Y", 0.8478, 0.9355, 0.2091], ["O", 0.9038, 0.8153, 0.4968], ["O", 0.6504, 0.6713, 0.5263], ["Ca", 0.8919, 0.541, 0.8265]]}, "structure_after_r2scan": {"lattice_angstrom": [[11.741, 0.239, -0.067], [0.239, 11.577, -0.207], [-0.067, -0.207, 12.231]], "sites_fractional": [["Ca", 0.618, 0.595, 0.9158], ["O", 0.2936, 0.6861, 0.877], ["N", 0.6091, 0.4089, 0.9963], ["Ca", 0.0585, 0.9251, 0.3832], ["Ca", 0.4096, 0.7909, 0.9959], ["Ca", 0.2303, 0.1876, 0.8913], ["O", 0.1206, 0.7641, 0.4509], ["Ca", 0.1554, 0.8756, 0.1405], ["Ca", 0.7731, 0.4483, 0.0818], ["Y", 0.5075, 0.2912, 0.3537], ["Ca", 0.453, 0.5696, 0.444], ["N", 0.871, 0.3588, 0.9111], ["Y", 0.9622, 0.6638, 0.1031], ["Ca", 0.6761, 0.7239, 0.1768], ["Ca", 0.5793, 0.2355, 0.0708], ["Ca", 0.7173, 0.4995, 0.3566], ["Ca", 0.4157, 0.7783, 0.2533], ["Y", 0.1817, 0.6519, 0.3052], ["Ca", 0.5582, 0.8385, 0.7052], ["O", 0.1645, 0.2438, 0.0578], ["Y", 0.8263, 0.1794, 0.9832], ["O", 0.0332, 0.769, 0.2467], ["O", 0.9282, 0.0647, 0.3287], ["Ca", 0.2565, 0.141, 0.6289], ["O", 0.2393, 0.9545, 0.9947], ["O", 0.5345, 0.6693, 0.0639], ["Ca", 0.9443, 0.4673, 0.5558], ["O", 0.8778, 0.1429, 0.5944], ["O", 0.0938, 0.3094, 0.5925], ["N", 0.6479, 0.1456, 0.4114], ["N", 0.5784, 0.6453, 0.314], ["O", 0.4733, 0.917, 0.8617], ["Y", 0.5264, 0.0849, 0.5403], ["O", 0.1464, 0.2751, 0.3219], ["Ca", 0.7562, 0.071, 0.732], ["O", 0.6695, 0.1569, 0.8923], ["Y", 0.8253, 0.8193, 0.9123], ["N", 0.3779, 0.206, 0.4829], ["O", 0.0408, 0.5626, 0.6948], ["Ca", 0.157, 0.6282, 0.5643], ["O", 0.8134, 0.4026, 0.6752], ["Y", 0.3774, 0.0496, 0.0745], ["N", 0.9533, 0.8614, 0.0451], ["Ca", 0.5983, 0.023, 0.2472], ["Ca", 0.0476, 0.9775, 0.9095], ["Y", 0.2736, 0.1189, 0.3504], ["N", 0.7411, 0.0893, 0.1338], ["Y", 0.2719, 0.3302, 0.1785], ["O", 0.268, 0.7174, 0.1525], ["Ca", 0.4593, 0.3523, 0.6369], ["O", 0.4002, 0.9666, 0.6214], ["O", 0.2496, 0.9362, 0.3047], ["Ca", 0.2966, 0.9009, 0.7928], ["O", 0.8028, 0.6501, 0.9978], ["O", 0.1679, 0.0441, 0.7668], ["Ca", 0.7928, 0.2252, 0.2698], ["N", 0.4018, 0.176, 0.223], ["Y", 0.9999, 0.4121, 0.2819], ["O", 0.7398, 0.8726, 0.3012], ["O", 0.8014, 0.6331, 0.5135], ["N", 0.9166, 0.1037, 0.8415], ["O", 0.8732, 0.3488, 0.4109], ["Ca", 0.6796, 0.3418, 0.8229], ["O", 0.4203, 0.1831, 0.9666], ["O", 0.1035, 0.3261, 0.8453], ["O", 0.9109, 0.3203, 0.1457], ["Y", 0.955, 0.2641, 0.7568], ["O", 0.6908, 0.9175, 0.6034], ["Ca", 0.237, 0.379, 0.4569], ["Ca", 0.0095, 0.1937, 0.4638], ["Ca", 0.2325, 0.5842, 0.0252], ["Ca", 0.5043, 0.5057, 0.1563], ["N", 0.6071, 0.197, 0.6616], ["O", 0.8566, 0.5776, 0.2349], ["Ca", 0.6577, 0.5538, 0.64], ["Ca", 0.0202, 0.9846, 0.6567], ["O", 0.0466, 0.5763, 0.9542], ["Ca", 0.6449, 0.7624, 0.4499], ["O", 0.7203, 0.7162, 0.7734], ["Ca", 0.7953, 0.0041, 0.457], ["O", 0.151, 0.0377, 0.5042], ["O", 0.3304, 0.7095, 0.4021], ["O", 0.3478, 0.4405, 0.0637], ["Ca", 0.1898, 0.4107, 0.7184], ["Y", 0.038, 0.3754, 0.0077], ["O", 0.3383, 0.2689, 0.7574], ["Ca", 0.39, 0.6259, 0.7129], ["O", 0.4825, 0.9132, 0.1438], ["N", 0.9505, 0.8338, 0.7809], ["Y", 0.8375, 0.778, 0.6417], ["O", 0.6394, 0.3598, 0.2385], ["O", 0.5966, 0.4158, 0.4921], ["Y", 0.7285, 0.2758, 0.5446], ["O", 0.2393, 0.7704, 0.6618], ["Ca", 0.1076, 0.7007, 0.8114], ["O", 0.1088, 0.5054, 0.1674], ["Y", 0.2782, 0.8565, 0.5109], ["O", 0.0742, 0.5295, 0.4142], ["Ca", 0.4323, 0.3854, 0.9074], ["Ca", 0.9262, 0.705, 0.3883], ["Ca", 0.5004, 0.1126, 0.8174], ["N", 0.5299, 0.4907, 0.7661], ["O", 0.3078, 0.497, 0.5922], ["O", 0.3637, 0.4334, 0.323], ["Y", 0.861, 0.9587, 0.1902], ["O", 0.921, 0.8703, 0.5146], ["O", 0.5252, 0.6946, 0.5855], ["Ca", 0.898, 0.5371, 0.8318]]}, "run_times": ["r²SCAN and HSE06 on the channel's crystal in our DFT code (4 atoms): 11 s on 16 vCPUs (Intel Xeon).", "melt, quench and vibrations of the glass with PET-MAD, 6 runs (108 atoms): 2,046 to 4,787 s each on 4 vCPUs (AMD EPYC).", "r²SCAN relaxation of the glass in our DFT code, 6 runs (108 atoms): 193 to 735 s each on 16 vCPUs (Intel Xeon).", "levels of the glass in our DFT code, once with HSE06 and twice with dielectric-dependent PBE0, 6 runs (108 atoms): 384 to 557 s each on 16 vCPUs (Intel Xeon).", "melt and quench of the insulator on the channel with PET-MAD, 10 runs (291 atoms): 634 to 2,072 s each on 16 vCPUs (AMD EPYC, Intel Xeon).", "r²SCAN relaxation of the stack in our DFT code, 10 runs (381 atoms): 616 to 2,050 s each on 16 vCPUs (AMD EPYC, Intel Xeon)."]}